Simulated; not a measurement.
{"material": "amorphous Sn₃₉Zn₃₆Ga₂₅ oxide", "family": "amorphous oxide semiconductors", "design": {"base": "Zn", "second": "Sn", "second_percent": 39, "third": "Ga", "third_percent": 25, "fourth": null, "fourth_percent": 0}, "nominal_atomic_percent": {"Ga": 9.94, "O": 60.24, "Sn": 15.51, "Zn": 14.31}, "method": "One cell of this glass, which learned potentials quenched from the melt and DFT then relaxed. One cell's values scatter about the glass's. Springs kept the hot anions from pairing. So fast a quench leaves more disorder than a real glass has, and the composition may really crystallise or unmix. VASP then calculated the cells in r²SCAN+rVV10 at one k-point, without spin. A cell counts as relaxed if no force is over 0.15 eV/Å. A learned potential proposes how the ions follow a strain or a field, and directions in which it slides are pinned. That can leave one cell's modulus a fifth too high. The moduli are Voigt's averages, an upper bound. Neighbours are counted within 1.32 times the cation's usual distance to its three nearest anions, and their means are over the cations. The mean bond length averages each kind of bond's median. The formation energy is from the elements' crystals and molecules, whose runs had their own cutoff and k-meshes, with no correction. The electrons' responses are plain r²SCAN's. ε∞ is from our DFT code, by perturbation theory on a 3×3×3 mesh, with the cells as VASP had relaxed them. The ions' part of κ is VASP's, with Born charges from a finite field at one k-point. The spectrum is VASP's, of independent electrons on a 3×3×3 mesh, with the empty bands raised by HSE06's shift. Tauc's line is fitted where α is 30,000 to 200,000 per cm, and no gap is given where it ends well below the cells' lowest transitions. The index is at 633 nm, from our DFT code's ε∞, with that spectrum's dispersion.", "check_against_measurements": {"summary": "Against measurements on dense films and bulk glasses of oxides and oxynitrides, this method's mean error, and its root-mean-square error in a change, were: density 1% low and 5% (45 cases); Young's modulus 18% low and 21% (29 cases); index 1% high and 3% (34 cases); dielectric constant κ 3% low and 37% (76 cases); Tauc gap 13% low and 23% (31 cases, and 1 with no value). Over amorphous materials of all sorts, they were 1% high and 2% for 50 bond lengths, and 1% high and 13% for 53 coordination numbers. No formation energy or thermal conductivity was compared. Those cases had ε∞ from VASP's finite field at one k-point, so the index and κ with our DFT code's ε∞ haven't been compared with measurements.", "properties": {"density": {"bar": "met", "least_change_taken_as_resolved": "12%"}, "Young's modulus": {"bar": "missed, with an error in a change of 21% (23% among films), against a bar of 11% and 64% for predicting no change", "least_change_taken_as_resolved": "26%"}, "refractive index": {"bar": "missed, with an error in a change of 4.1% among films, against a bar of 3.5% and 19% for predicting no change", "least_change_taken_as_resolved": "7%"}, "dielectric constant κ": {"bar": "missed, with an error in a change of 37% (45% among films), against a bar of 15% and 90% for predicting no change", "least_change_taken_as_resolved": "57%"}, "mean bond length": {"bar": "missed, with an error in a change of 2.7% among films, against a bar of 2% and 22% for predicting no change", "least_change_taken_as_resolved": "4%"}, "mean coordination number": {"bar": "missed, with an error in a change of 13% (15% among films), against a bar of 10% and 69% for predicting no change", "least_change_taken_as_resolved": "17%"}}}, "atoms_in_the_cell": {"Ga": 10, "O": 59, "Sn": 15, "Zn": 14}, "density_g_per_cm3": 6.116, "youngs_modulus_gpa": 115.835, "mean_coordination": 5.077, "mean_bond_length_angstrom": 2.01, "formation_energy_ev_per_atom": -1.775, "static_dielectric_constant": 14.347, "refractive_index": 2.092, "bulk_modulus_gpa": 118.799, "shear_modulus_gpa": 43.303, "electronic_dielectric_constant": 4.172, "hse06_gap_between_levels_at_gamma_ev": 2.471, "failures": [], "structure_from_the_learned_potential": {"cubic_cell_side_angstrom": 10.584, "positions_angstrom": {"Ga": [[1.91, 3.455, 10.493], [2.554, 2.766, 2.572], [8.293, 0.214, 1.539], [3.006, 4.367, 5.773], [6.155, 10.152, 3.787], [4.38, 8.819, 7.531], [9.703, 5.296, 0.309], [8.586, 10.232, 6.081], [9.74, 5.458, 3.627], [8.575, 6.45, 7.911]], "O": [[1.817, 3.2, 6.564], [2.208, 7.518, 7.426], [1.804, 8.504, 4.586], [8.88, 3.815, 3.702], [4.116, 8.739, 5.735], [4.128, 4.9, 7.205], [5.752, 4.186, 2.524], [4.217, 1.798, 2.263], [5.595, 9.579, 10.346], [7.218, 9.401, 5.057], [4.47, 7.467, 8.764], [3.456, 3.335, 4.276], [6.425, 0.05, 2.018], [0.79, 9.863, 9.936], [6.252, 3.634, 5.476], [2.672, 4.219, 1.42], [0.888, 2.933, 3.459], [0.724, 1.616, 8.336], [1.684, 1.865, 1.059], [0.006, 3.626, 0.108], [10.32, 5.875, 5.26], [9.865, 0.677, 4.931], [10.188, 7.317, 7.735], [3.165, 2.424, 9.49], [4.467, 2.085, 7.266], [5.679, 6.742, 1.134], [4.914, 0.736, 4.773], [0.64, 8.675, 2.021], [2.444, 5.978, 5.157], [5.416, 6.382, 4.473], [8.605, 9.332, 2.74], [5.971, 9.761, 7.591], [7.36, 7.36, 9.01], [9.805, 8.673, 5.293], [6.554, 4.331, 8.748], [10.155, 0.578, 2.042], [8.495, 10.133, 10.411], [9.826, 3.135, 6.255], [1.56, 4.574, 8.896], [3.314, 9.97, 0.8], [1.991, 7.241, 10.218], [0.03, 5.647, 2.028], [9.221, 4.94, 8.829], [7.974, 4.678, 0.698], [7.634, 1.256, 6.427], [1.785, 0.247, 3.305], [9.578, 7.109, 0.064], [2.062, 0.683, 5.913], [5.821, 2.144, 10.121], [8.809, 9.791, 7.85], [7.123, 1.838, 3.71], [3.278, 6.915, 2.319], [4.202, 5.07, 9.904], [8.917, 2.203, 8.822], [4.543, 9.11, 3.295], [8.284, 2.085, 1.093], [7.607, 6.312, 6.374], [3.248, 10.133, 8.259], [8.273, 6.634, 3.238]], "Sn": [[8.074, 2.792, 5.269], [2.621, 1.377, 7.778], [7.213, 9.343, 9.101], [10.448, 3.466, 8.229], [5.293, 2.693, 3.86], [0.77, 7.341, 6.034], [4.987, 0.677, 0.717], [1.347, 10.47, 1.214], [7.679, 3.153, 9.986], [3.168, 10.168, 4.599], [3.671, 7.283, 4.262], [0.713, 2.098, 5.234], [10.465, 9.699, 3.647], [4.769, 3.46, 8.741], [2.898, 6.145, 8.703]], "Zn": [[5.923, 5.448, 6.144], [0.178, 8.015, 9.441], [9.846, 0.395, 9.082], [6.466, 6.06, 2.818], [5.931, 6.336, 9.796], [7.993, 7.582, 4.96], [5.799, 0.851, 6.659], [1.483, 6.88, 1.603], [9.029, 7.799, 1.705], [2.702, 9.014, 9.696], [10.301, 2.534, 1.782], [4.596, 8.337, 1.382], [4.27, 5.281, 1.423], [7.583, 3.479, 2.283]]}}, "structure_relaxed_by_dft": {"cubic_cell_side_angstrom": 10.56, "positions_angstrom": {"Ga": [[1.907, 3.451, 10.47], [2.537, 2.766, 2.573], [8.259, 0.225, 1.539], [2.996, 4.368, 5.755], [6.174, 10.178, 3.775], [4.35, 8.777, 7.514], [9.671, 5.298, 0.288], [8.571, 10.193, 6.084], [9.729, 5.424, 3.629], [8.573, 6.438, 7.873]], "O": [[1.807, 3.201, 6.555], [2.239, 7.51, 7.401], [1.784, 8.511, 4.57], [8.845, 3.786, 3.69], [4.107, 8.727, 5.71], [4.125, 4.894, 7.187], [5.729, 4.168, 2.521], [4.202, 1.796, 2.256], [5.566, 9.539, 10.333], [7.186, 9.384, 5.067], [4.474, 7.436, 8.764], [3.441, 3.321, 4.272], [6.391, 0.074, 1.987], [0.78, 9.844, 9.92], [6.239, 3.617, 5.455], [2.65, 4.233, 1.426], [0.867, 2.954, 3.455], [0.723, 1.602, 8.313], [1.672, 1.869, 1.054], [10.556, 3.621, 0.092], [10.333, 5.838, 5.26], [9.838, 0.684, 4.926], [10.202, 7.285, 7.711], [3.166, 2.399, 9.477], [4.455, 2.082, 7.237], [5.692, 6.722, 1.133], [4.889, 0.749, 4.77], [0.634, 8.656, 2.028], [2.45, 5.989, 5.135], [5.418, 6.368, 4.468], [8.561, 9.32, 2.755], [5.951, 9.723, 7.589], [7.345, 7.325, 8.974], [9.781, 8.648, 5.292], [6.548, 4.313, 8.698], [10.12, 0.585, 2.045], [8.461, 10.114, 10.389], [9.801, 3.133, 6.242], [1.568, 4.565, 8.867], [3.289, 9.964, 0.801], [1.976, 7.214, 10.196], [0.026, 5.627, 2.012], [9.205, 4.928, 8.801], [7.924, 4.692, 0.672], [7.621, 1.248, 6.45], [1.776, 0.277, 3.296], [9.538, 7.113, 0.056], [2.059, 0.68, 5.895], [5.814, 2.126, 10.076], [8.797, 9.738, 7.85], [7.105, 1.766, 3.726], [3.283, 6.909, 2.304], [4.199, 5.032, 9.893], [8.897, 2.19, 8.8], [4.546, 9.107, 3.272], [8.254, 2.101, 1.098], [7.601, 6.278, 6.339], [3.242, 10.11, 8.25], [8.27, 6.612, 3.233]], "Sn": [[8.053, 2.759, 5.262], [2.617, 1.367, 7.759], [7.188, 9.299, 9.092], [10.431, 3.452, 8.208], [5.279, 2.674, 3.851], [0.791, 7.332, 6.012], [4.95, 0.685, 0.696], [1.331, 10.456, 1.217], [7.661, 3.145, 9.954], [3.167, 10.154, 4.566], [3.687, 7.285, 4.237], [0.713, 2.1, 5.219], [10.432, 9.68, 3.647], [4.76, 3.446, 8.71], [2.901, 6.13, 8.692]], "Zn": [[5.907, 5.432, 6.151], [0.165, 8.012, 9.419], [9.819, 0.39, 9.061], [6.463, 6.049, 2.814], [5.947, 6.275, 9.784], [7.948, 7.571, 4.939], [5.783, 0.825, 6.652], [1.488, 6.848, 1.596], [9.018, 7.782, 1.717], [2.691, 8.988, 9.686], [10.264, 2.547, 1.785], [4.621, 8.332, 1.36], [4.265, 5.273, 1.423], [7.557, 3.502, 2.262]]}}, "run_times": ["melt and quench on the learned potential PET-MAD-S 1.6 (101 atoms): 9,873 s on 4 vCPUs (AMD EPYC).", "r²SCAN response to a field in our DFT code, 4 runs (98 to 103 atoms): 28 to 30 s each on one H100."]}